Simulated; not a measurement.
{"material": "amorphous SiO₂/largely crystalline HfO₂ with an oxide layer of 50% Be and 50% Tm", "family": "dipole layers between amorphous silica and largely crystalline hafnia", "design": {"dopant": "Be", "codopant": "Tm", "share": 50}, "added_cations_1e14_per_cm2": {"Be": 3.63, "Tm": 3.63}, "method": "Learned potentials made this structure. NEP89 quenched the two films, and PET-MAD relaxed them, and then, with every mass set to 25 u, melted the middle of the stack at 5000 K, held it at 3200 K for 4.5 ps, cooled it to 1400 K in 9 ps and then to 100 K, and relaxed it. r²SCAN in our DFT code at 500 eV (PAW, Γ point, dipole correction) then relaxed it for up to 12 steps, towards 0.12 eV/Å. Atoms tagged 0 stayed where the potentials put them, and those tagged 2 moved as one body. The undoped stacks' and crystalline oxides' values were calculated beforehand in our DFT code, with the same PAW files. A threshold shift is the vacuum step of a blank, which is the same stack with a layer of HfO₂, less this stack's. The learned potential is poor for open 4f shells, so it melted Lu in place of Tm, and only the DFT relaxation tells the two apart. There Tm is trivalent, with its 4f electrons held in the core, so their levels are left out of the gap.", "check_against_measurements": "This method missed its check: for six elements, differences between mean shifts were 0.32 V off, where 0.25 was allowed and predicting no change gives 0.44. That supports a large change's direction, and not its size. The other quantities are unchecked. No measured shift was compared for Be. No measured shift was compared for Tm.", "limits": "There is no silicon channel, gate metal or fixed charge, and the layer was put at the interface by hand. The potentials have no explicit long-range electrostatics. PET-MAD's energies favour large dipoles more than r²SCAN's do, so it probably exaggerates differences between layers. The slab's free faces can set its gap. The melt's height is fixed by an assumed volume for each oxide, which the added thickness mostly repeats.", "note": "This is one small glass. Its step scatters from glass to glass by 0.6 to 1.2 V, depending on the layer, so only the mean of many is a prediction. A state's shares are as our DFT code divides it among the atoms, and another division would give other shares.", "caution": "Some of these results are doubtful; see the notes after them.", "zero_of_the_shifts": "The blank only adds HfO₂ to HfO₂, which should shift nothing, yet its vacuum step lies 0.26 ± 0.05 V from that of the stack with no layer, for an unknown cause. So the zero of these shifts is unsure by about that much, and those from the blank were mostly more negative than the measured ones. This layer's mean shift is negative from the blank and positive from the stack with no layer, so the calculation doesn't show which way it moves a threshold.", "threshold_shift_of_all_cells_V": {"mean": -0.06, "standard_error": 0.083, "cells": 127, "mean_from_the_stack_with_no_layer": 0.203}, "r2SCAN": {"vacuum_step_hafnia_less_silica_eV": -2.195, "slab_gap_eV": 3.784, "highest_filled_state_shares": {"O": 0.95, "Si": 0.03, "Hf": 0.0, "Tm": 0.01, "Be": 0.02}, "lowest_empty_state_shares": {"O": 0.4, "Si": 0.0, "Hf": 0.59, "Tm": 0.0, "Be": 0.0}, "threshold_shift_V": 0.577, "largest_force_left_eV_per_angstrom": 0.054, "dopants": {"Be": {"effective_coordination_number": 3.11, "oxygen_bond_angstrom": 1.55, "share_of_its_oxygens_on_Si": 0.46, "share_of_its_oxygens_on_Hf": 0.69}, "Tm": {"effective_coordination_number": 4.93, "oxygen_bond_angstrom": 2.187, "share_of_its_oxygens_on_Si": 0.43, "share_of_its_oxygens_on_Hf": 0.81}}, "Si_O_Si_bridges": 40, "oxygens_on_one_Si": 16, "O_O_bonds": 0}, "structure_from_the_learned_potentials": {"cell_angstrom": [10.5, 10.5, 29.0], "elements": "O O O O O O Si Si O Si Si O Si Si O O O Si O O O O O Si O Si O O O O O O Si O O Si Si Si O Si O O O O Si O O O Si O O Si Si Si O Si O O O Si O Si O O O Si O O O Si O O O Hf O Hf O O Hf O O O O O Hf Hf O O O O O O Hf O Hf O O O O Hf O O O O O O Hf Hf Hf Hf O O Hf O O O Hf Hf O O O Hf O O O Hf Hf Hf O Hf O O O Hf Hf O O Hf O O O O O Hf O Tm Tm O Be O O Be O Be O O Tm Be O O O Tm", "tags": "010010110101110000001111100001100101110110010101000011100010001111111111211221122212122212112112111122211112121122222122212122222121121112112111111111111111111111", "positions_angstrom": [[6.141, 8.973, 7.757], [10.38, 6.594, 12.53], [9.391, 1.949, 9.517], [10.166, 5.298, 6.711], [0.701, 7.698, 10.315], [6.963, 2.756, 8.869], [8.35, 3.195, 9.605], [0.818, 8.064, 15.457], [1.742, 6.793, 5.939], [4.426, 8.871, 11.056], [8.683, 5.002, 7.317], [8.721, 0.7, 11.574], [8.765, 2.206, 12.182], [5.604, 8.763, 16.444], [5.403, 3.307, 6.912], [3.148, 7.397, 8.116], [1.824, 9.548, 8.44], [3.17, 6.574, 6.711], [3.683, 3.306, 8.889], [4.172, 9.455, 9.506], [5.988, 8.428, 11.08], [8.031, 2.241, 13.669], [8.654, 8.052, 11.087], [3.69, 3.477, 10.486], [3.133, 6.166, 13.399], [0.199, 6.823, 6.461], [8.494, 9.266, 7.033], [4.538, 7.1, 5.983], [6.724, 8.22, 5.462], [2.872, 2.227, 11.048], [3.28, 7.694, 11.241], [7.877, 6.436, 7.096], [0.592, 8.653, 9.027], [2.834, 4.828, 11.077], [10.077, 9.801, 9.51], [9.025, 0.406, 9.986], [10.207, 7.886, 11.61], [4.572, 10.307, 13.954], [7.638, 0.006, 9.271], [7.222, 7.408, 11.51], [7.363, 0.575, 15.597], [3.407, 5.007, 6.963], [8.854, 4.558, 8.89], [5.043, 4.984, 17.676], [5.357, 8.448, 6.4], [6.627, 5.432, 15.876], [4.016, 9.436, 6.742], [1.148, 4.47, 13.723], [8.147, 7.855, 6.251], [7.968, 3.675, 6.632], [6.979, 1.038, 6.924], [7.304, 10.127, 7.745], [2.232, 5.44, 14.513], [5.792, 5.228, 10.398], [1.519, 9.187, 14.517], [4.506, 4.257, 7.878], [0.11, 7.644, 7.863], [5.345, 5.358, 8.792], [5.028, 6.02, 11.589], [3.329, 9.028, 8.19], [9.567, 7.525, 5.483], [6.842, 2.643, 7.26], [8.079, 3.311, 11.205], [0.121, 9.253, 12.319], [4.151, 9.801, 12.442], [6.803, 1.664, 14.595], [5.276, 3.715, 10.825], [5.706, 0.954, 13.653], [7.192, 6.005, 10.581], [3.459, 6.182, 11.815], [9.687, 8.102, 15.4], [1.305, 6.571, 15.221], [10.345, 3.428, 23.536], [8.719, 9.81, 16.165], [6.657, 7.657, 19.41], [10.343, 10.118, 22.011], [5.094, 9.0, 21.724], [3.324, 5.086, 19.907], [5.094, 6.615, 19.254], [5.093, 6.278, 21.525], [5.094, 3.749, 21.715], [6.842, 3.429, 23.534], [5.665, 2.254, 18.184], [8.593, 9.004, 21.718], [5.122, 0.54, 19.177], [6.844, 4.867, 22.005], [10.346, 6.234, 23.476], [10.341, 0.985, 23.488], [2.991, 3.069, 17.834], [1.593, 8.999, 21.719], [8.857, 3.368, 16.529], [8.322, 5.385, 18.063], [1.593, 7.526, 23.108], [2.959, 7.508, 19.088], [1.887, 2.641, 12.681], [8.594, 3.754, 21.722], [7.184, 8.404, 16.201], [1.88, 0.439, 17.766], [8.098, 2.744, 18.812], [9.765, 3.959, 18.3], [5.101, 1.028, 21.527], [8.594, 6.281, 21.522], [3.341, 8.674, 23.538], [6.914, 0.121, 19.891], [3.207, 10.165, 19.82], [10.11, 0.632, 15.515], [1.544, 6.025, 19.349], [1.594, 2.28, 23.113], [4.545, 3.626, 19.171], [5.093, 7.528, 23.111], [4.968, 7.365, 17.046], [8.845, 10.095, 18.041], [10.346, 4.865, 22.005], [3.344, 6.232, 23.48], [1.598, 6.276, 21.522], [10.342, 8.676, 23.535], [3.344, 10.113, 22.01], [7.004, 3.868, 17.244], [6.843, 6.235, 23.479], [6.844, 8.677, 23.537], [8.595, 1.033, 21.527], [1.584, 0.503, 15.713], [1.596, 3.746, 21.718], [0.064, 2.35, 19.241], [3.345, 3.426, 23.535], [3.345, 4.864, 22.005], [8.593, 7.531, 23.107], [5.095, 2.281, 23.109], [3.346, 0.984, 23.479], [8.812, 0.991, 19.417], [1.59, 1.026, 21.53], [6.212, 4.876, 19.794], [1.249, 8.713, 16.884], [6.844, 10.119, 22.012], [1.87, 1.523, 19.434], [0.202, 10.338, 19.876], [0.251, 7.601, 19.205], [8.594, 2.28, 23.114], [6.149, 2.838, 15.525], [10.26, 5.12, 19.942], [6.848, 0.986, 23.487], [1.47, 2.588, 15.85], [3.572, 0.628, 15.016], [1.618, 9.071, 18.835], [1.055, 4.834, 17.718], [8.631, 6.946, 19.451], [9.991, 3.006, 14.822], [7.208, 7.162, 13.086], [10.313, 5.369, 13.339], [5.04, 9.083, 14.929], [3.476, 3.154, 13.621], [5.39, 5.976, 16.542], [2.972, 4.73, 15.763], [1.033, 9.935, 13.217], [3.667, 2.097, 20.018], [1.461, 0.909, 13.503], [3.966, 2.77, 15.534], [2.045, 3.886, 16.883], [9.243, 4.955, 14.317], [5.222, 9.906, 17.546], [10.236, 2.721, 12.578], [8.042, 6.601, 14.827]]}, "structure_after_r2SCAN": {"cell_angstrom": [10.5, 10.5, 29.0], "elements": "O O O O O O Si Si O Si Si O Si Si O O O Si O O O O O Si O Si O O O O O O Si O O Si Si Si O Si O O O O Si O O O Si O O Si Si Si O Si O O O Si O Si O O O Si O O O Si O O O Hf O Hf O O Hf O O O O O Hf Hf O O O O O O Hf O Hf O O O O Hf O O O O O O Hf Hf Hf Hf O O Hf O O O Hf Hf O O O Hf O O O Hf Hf Hf O Hf O O O Hf Hf O O Hf O O O O O Hf O Tm Tm O Be O O Be O Be O O Tm Be O O O Tm", "tags": "010010110101110000001111100001100101110110010101000011100010001111111111211221122212122212112112111122211112121122222122212122222121121112112111111111111111111111", "positions_angstrom": [[6.141, 8.973, 7.757], [10.452, 6.567, 12.554], [9.391, 1.949, 9.517], [10.166, 5.298, 6.711], [0.736, 7.691, 10.308], [6.963, 2.756, 8.869], [8.352, 3.194, 9.605], [0.885, 7.958, 15.351], [1.742, 6.793, 5.939], [4.459, 8.806, 11.019], [8.683, 5.002, 7.317], [8.723, 0.672, 11.558], [8.807, 2.176, 12.157], [5.682, 8.586, 16.375], [5.403, 3.307, 6.912], [3.148, 7.397, 8.116], [1.824, 9.548, 8.44], [3.17, 6.574, 6.711], [3.683, 3.306, 8.889], [4.172, 9.455, 9.506], [6.02, 8.359, 11.01], [8.104, 2.145, 13.658], [8.693, 7.975, 11.062], [3.733, 3.424, 10.483], [3.212, 6.098, 13.422], [0.199, 6.823, 6.461], [8.494, 9.266, 7.033], [4.538, 7.1, 5.983], [6.724, 8.22, 5.462], [2.939, 2.149, 11.026], [3.33, 7.61, 11.216], [7.877, 6.436, 7.096], [0.592, 8.653, 9.027], [2.881, 4.754, 11.115], [10.077, 9.801, 9.51], [9.026, 0.403, 9.974], [10.238, 7.846, 11.604], [4.639, 10.174, 13.92], [7.638, 0.006, 9.271], [7.252, 7.348, 11.46], [7.432, 0.429, 15.562], [3.407, 5.007, 6.963], [8.854, 4.558, 8.89], [5.13, 4.802, 17.625], [5.357, 8.448, 6.4], [6.714, 5.27, 15.824], [4.016, 9.436, 6.742], [1.239, 4.39, 13.711], [8.147, 7.855, 6.251], [7.968, 3.675, 6.632], [6.979, 1.038, 6.924], [7.304, 10.127, 7.745], [2.323, 5.336, 14.524], [5.81, 5.189, 10.386], [1.61, 9.049, 14.395], [4.506, 4.257, 7.878], [0.11, 7.644, 7.863], [5.345, 5.358, 8.792], [5.082, 5.945, 11.62], [3.329, 9.028, 8.19], [9.567, 7.525, 5.483], [6.842, 2.643, 7.26], [8.099, 3.297, 11.213], [0.105, 9.235, 12.296], [4.192, 9.71, 12.413], [6.882, 1.522, 14.555], [5.318, 3.667, 10.8], [5.781, 0.814, 13.62], [7.218, 5.948, 10.544], [3.515, 6.118, 11.832], [9.758, 7.971, 15.281], [1.414, 6.466, 15.262], [10.421, 3.242, 23.466], [8.798, 9.664, 16.08], [6.714, 7.474, 19.36], [10.419, 9.933, 21.941], [5.169, 8.814, 21.654], [3.402, 4.922, 19.841], [5.159, 6.432, 19.172], [5.168, 6.092, 21.455], [5.17, 3.563, 21.645], [6.917, 3.243, 23.464], [5.726, 2.062, 18.135], [8.669, 8.818, 21.648], [5.202, 0.353, 19.111], [6.919, 4.681, 21.935], [10.422, 6.049, 23.406], [10.417, 0.799, 23.418], [3.059, 2.907, 17.822], [1.668, 8.813, 21.649], [8.952, 3.232, 16.474], [8.389, 5.203, 18.036], [1.668, 7.34, 23.038], [3.022, 7.338, 18.973], [1.964, 2.559, 12.654], [8.67, 3.568, 21.652], [7.266, 8.241, 16.144], [2.002, 0.309, 17.718], [8.175, 2.538, 18.726], [9.829, 3.775, 18.267], [5.177, 0.842, 21.457], [8.669, 6.095, 21.452], [3.416, 8.489, 23.468], [6.99, -0.063, 19.826], [3.279, 9.991, 19.76], [10.179, 0.497, 15.45], [1.625, 5.853, 19.265], [1.669, 2.094, 23.043], [4.636, 3.44, 19.135], [5.168, 7.342, 23.041], [5.043, 7.186, 16.964], [8.936, 9.922, 17.961], [10.421, 4.679, 21.935], [3.42, 6.046, 23.41], [1.674, 6.09, 21.452], [10.417, 8.49, 23.465], [3.419, 9.927, 21.94], [7.088, 3.706, 17.165], [6.918, 6.049, 23.409], [6.919, 8.491, 23.467], [8.67, 0.848, 21.457], [1.646, 0.329, 15.67], [1.671, 3.561, 21.648], [0.129, 2.174, 19.227], [3.42, 3.24, 23.465], [3.42, 4.679, 21.935], [8.668, 7.345, 23.037], [5.171, 2.095, 23.039], [3.422, 0.798, 23.41], [8.895, 0.803, 19.349], [1.665, 0.841, 21.46], [6.294, 4.695, 19.748], [1.267, 8.708, 16.756], [6.919, 9.933, 21.942], [1.966, 1.387, 19.367], [0.278, 10.143, 19.805], [0.342, 7.426, 19.06], [8.67, 2.095, 23.044], [6.22, 2.682, 15.486], [10.34, 4.964, 19.88], [6.924, 0.8, 23.417], [1.562, 2.433, 15.825], [3.638, 0.474, 14.985], [1.691, 8.926, 18.741], [1.11, 4.642, 17.666], [8.713, 6.79, 19.375], [10.1, 2.874, 14.776], [7.223, 7.1, 13.036], [10.406, 5.296, 13.316], [5.117, 8.934, 14.87], [3.55, 3.021, 13.612], [5.464, 5.789, 16.483], [3.051, 4.587, 15.755], [1.086, 9.87, 13.158], [3.748, 1.933, 20.004], [1.515, 0.832, 13.479], [4.026, 2.613, 15.528], [2.108, 3.705, 16.849], [9.331, 4.834, 14.262], [5.299, 9.719, 17.485], [10.297, 2.659, 12.52], [8.103, 6.472, 14.74]]}, "notes_on_the_results": {"known_limit": "Where our DFT code holds a lanthanide's 4f shell in the core, it uses pslibrary's PAW files with an added f projector. That projector was set by agreement with VASP, so a repeat in VASP isn't wholly independent. "}, "run_times": ["melt and quench of 2 cells with the learned potential PET-MAD, 64 runs (162 atoms): 2,083 to 5,245 s each on 4 vCPUs (AMD EPYC, Intel Xeon).", "r²SCAN relaxation in our DFT code, 128 runs (162 atoms): 116 to 1,040 s each on 16 vCPUs (AMD EPYC, Intel Xeon).", "HSE06 single point in our DFT code, 4 runs (162 atoms): 441 to 1,067 s each on 16 vCPUs (AMD EPYC, Intel Xeon)."]}